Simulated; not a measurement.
{"formula": "Sr2Ir3ZnSi4", "space_group": "P-4m2", "property": "optical response and colour of a metal", "method": {"name": "r²SCAN", "program": "dft", "known_error": "In our tests on 21 metals, its reflectance near 633 nm missed the measured one by 4 percentage points in the median, but by 19 to 28 in copper, TiN and AuAl₂, and in an earlier test by 38 in VN."}, "notes": ["The spectrum is that of independent particles, without local fields or spin–orbit coupling. The free electrons' damping isn't calculated, but taken as 0.1 eV. The transitions between bands are smeared by 0.1 eV, and their lifetimes, which would smooth peaks and dips, are left out.", "A reflectance is a flat surface's at normal incidence, and the colour is that of its mirror reflection in daylight. They and ε are means over polarisations. The film is free-standing and has that mean ε, and the sunlight is AM1.5G. The sphere is far smaller than the wavelength, and a value for a range is a mean over photon energy.", "The lowest plasmon is taken as the first energy at which ε₁ rises through zero with an ε₂ under 2, or under 5 if that zero is sharp. The strongest peak of energy loss can lie far higher. Over 8 eV ε₁ often grazes zero, so the plasmon can be many eV wide, and another zero could have counted. Its energy hasn't been tested against measurement."], "values": {"unscreened_plasma_energy_of_free_electrons_eV": 4.29, "least_unscreened_plasma_energy_over_polarisations_eV": 2.84, "polarisation_of_plasmon_and_onset": "across c", "lowest_plasmon_eV": 16.3, "interband_onset_eV": null, "reflectance_percent": {"450 nm": 48, "550 nm": 51, "633 nm": 68, "650 nm": 69}, "permittivity_at_633_nm": {"ε1": -10, "ε2": 11}, "interband_ε2": {"0.5 eV": 79, "0.75 eV": 54, "1 eV": 42, "1.25 eV": 28, "1.5 eV": 24, "2 eV": 9.7, "3 eV": 8.6, "5 eV": 6.4}, "plasmonic_quality_−ε1/ε2_at_633_nm": 0.97, "colour_CIELAB": {"L*": 79, "a*": 10, "b*": 6, "C*": 12}, "sunlight_absorbed_by_an_opaque_piece_percent": 35, "daylight_through_a_10_nm_film_percent": 40, "width_of_hyperbolic_range_eV": 0.0, "absorption_of_a_small_sphere_in_water_um2_per_um3": {"400 to 700 nm": 25, "700 to 1350 nm": 4.5}, "mean_interband_ε2_from_800_to_2500_nm": 43}, "structure": {"cell": {"a": 4.194, "c": 10.166}, "sites": [["Sr", "2g", 0, 0.5, 0.2529], ["Ir", "1a", 0, 0, 0], ["Ir", "2g", 0, 0.5, 0.6217], ["Zn", "1b", 0.5, 0.5, 0], ["Si", "1c", 0.5, 0.5, 0.5], ["Si", "1d", 0, 0, 0.5], ["Si", "2g", 0, 0.5, 0.8668]], "relaxed_in": "r²SCAN", "starting_structure": "a calculated one from the Alexandria database"}, "ground_state": {"method": "r²SCAN", "program": "dft", "energy_above_hull_meV_per_atom": 122, "magnetic_order": "none"}, "notes_on_the_results": {"notes": ["The free electrons' plasma energy is 4.29 eV (4.9 across c and 2.8 along c). The plasmon is given for light polarised across c, where the crystal conducts best. That polarisation's ε₁ first rises through zero at 3.96 eV, but with an ε₂ of 5.8 that is too damped to count as a plasmon. The lowest zero that is sharp, or has little loss, is the plasmon at 16.30 eV.", "For light polarised across c, the ε₂ of the transitions between bands is already over 1 at 0.3 eV, the lowest energy that is looked at, so no onset is given. A clear window, in which it stays under 1 just above the plasmon, is looked for only where the plasmon lies under 5 eV.", "At 633 nm, depending on the polarisation, it reflects 65% across c and 73% along c, a contrast of 9 points by the unrounded values.", "The absorption of a small sphere of it in water has no strong, clear peak between 0.5 and 5 eV, but rises to 51 μm² per μm³ by 5 eV. The sphere's plasmon needs ε₁ near −3.5 and a small ε₂.", "From 3.37 eV to 3.96 eV, ε₁ is negative for one polarisation and positive for another. But to count as hyperbolic it has to be larger in size than ε₂ in both, and no such range is 0.05 eV wide. Within that stretch it comes nearest at 3.49 eV, where ε is −0.84 + 6.6i across c and 0.69 + 5.4i along c."]}, "run_times": {"this_property": ["r²SCAN single point with independent-particle optics (10 atoms, 384 k-points, 192-point k-mesh for the optics, 132 bands, k·p interpolation between the k-points): 87 s on 4 vCPUs (Intel Xeon)."]}}